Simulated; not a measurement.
{"formula": "Pr3Tl5", "space_group": "Cmcm", "property": "orbital make-up of the electronic states", "method": {"name": "r²SCAN, with Löwdin's projections of the states", "program": "our DFT code", "known_error": "In our tests on 61 crystals, our DFT code and VASP agreed within 0.05 eV on a centre and 1 point on a share nine times in ten, but another choice of orbitals often changes a share by 10 to 60% of itself, and typically moves a centre by 0.1 eV, or by 0.3 for an early metal's d and 0.7 for a metal's p."}, "notes": ["Our DFT code projects the states on free atoms' orbitals, made orthogonal by Löwdin's method, and our own script averages over energy, so counts and shares are approximate.", "A shell's centre is the mean energy of the middle 80% of its filled states, over all its element's atoms, and its marks are the means around their 10% and 90% points. Its count includes its share of the bonds, so a formally empty shell has one too.", "Energies are from the Fermi level, and states are counted down to −17 eV. A shell may have gaps between its marks, so its centre is a mean and needn't be a level. Weight in a distant band can pull a mark far out, and the centre too.", "Densities of states are of both spins, and are converged to about 5%, except beside narrow peaks and in dips. Those at the Fermi level are averaged over about 0.1 eV, so beside a steep edge they take in its tail.", "The rest of the states lies in shells that aren't named, such as most elements' outer s, or in no orbital, as between the atoms. Most metals' empty p shells aren't projected on, so their neighbours' counts and shares take in part of that weight.", "The d shell of Pr is wide enough to take in part of the neighbours' states, so its weight in the filled states and at the Fermi level can be too high.", "These states are calculated without spin–orbit coupling, which would split Tl 6p.", "The remaining notes are on the crystal's structure and ground state.", "Pr is calculated as trivalent, with its 4f electrons held in the core, so their moment and levels are left out. Its PAW file is pslibrary's, regenerated with an added f projector that was set by agreement with VASP.", "The ground state's values with spin–orbit coupling are our DFT code's without it, plus the changes that VASP finds in r²SCAN, since our DFT code can't add it with our PAW files that hold 4f electrons in the core."], "structure": {"cell": {"a": 10.343, "b": 8.395, "c": 10.699}, "sites": [["Pr", "4c", 0, 0.1284, 0.25], ["Pr", "8e", 0.2971, 0, 0], ["Tl", "4c", 0, 0.5112, 0.25], ["Tl", "8f", 0, 0.1923, 0.5444], ["Tl", "8g", 0.215, 0.7928, 0.25]], "relaxed_in": "r²SCAN", "starting_structure": "a calculated one from the Materials Project"}, "values": {"filled_shells": {"Pr 5d": {"electrons_per_atom": 2.2, "centre_eV": -1.75, "lower_mark_eV": -6.8, "upper_mark_eV": -0.2}, "Tl 6s": {"electrons_per_atom": 1.3, "centre_eV": -6.46, "lower_mark_eV": -8.7, "upper_mark_eV": -4.0}, "Tl 6p": {"electrons_per_atom": 1.9, "centre_eV": -2.05, "lower_mark_eV": -7.0, "upper_mark_eV": -0.4}}, "states_at_the_fermi_level_per_eV_per_atom": 0.54, "mean_states_per_eV_per_atom_in_ranges_from_the_fermi_level": {"−1.5 to 0 eV": 0.8, "−0.3 to 0 eV": 0.64, "0 to 0.3 eV": 0.51, "0 to 1.5 eV": 0.51}, "shares_at_the_fermi_level_percent": {"Pr 5d": 57, "Tl 6p": 36, "Tl 6s": 3, "the rest": 4}, "states_at_the_fermi_level_per_eV_per_atom_of_its_element": {"Pr 5d": 0.82, "Tl 6s": 0.028, "Tl 6p": 0.31}}, "ground_state": {"method": "r²SCAN", "program": "our DFT code", "energy_above_hull_meV_per_atom": 0, "magnetic_order_without_4f_moments": "none"}, "notes_on_the_results": {"notes": ["Within 1.5 eV of the Fermi level the density of states, per eV and atom and averaged over about 0.1 eV, is highest (1.07) at −1.20 eV. It stays above half of that from −1.58 to −0.08 eV, which reaches beyond those 1.5 eV. Within 1.5 eV of the Fermi level it is lowest (0.34) at +1.00 eV."]}, "run_times": {"this_property": ["Our DFT code, r²SCAN single point with density of states (16 atoms, 144 k-points, 600-point k-mesh for the density of states): 62 s on 16 vCPUs (AMD EPYC)."]}}